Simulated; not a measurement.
{"formula": "Na4Cd3(CO3)4(OH)2", "space_group": "P2_1/c", "property": "electric field gradients and quadrupole couplings", "method": {"name": "r²SCAN+rVV10", "program": "dft", "known_error": "In our tests on 74 crystals, 83 quadrupole couplings of various elements lay typically 10% from the measured ones, and within 25% four times in five, though small ones can be far off."}, "notes": ["The gradients are for atoms at rest. Vzz is the tensor's principal value of largest size. A coupling is the size of eQVzz/h, for the isotope's tabulated quadrupole moment Q (Stone, IAEA, INDC(NDS)-0833, 2021). A site's number counts its element's sites in the structure's order.", "Our tests had no ²H. Where water or a CH₃, NH₃ or NH₄ group turns, a measured coupling is an average, and can be far smaller.", "The remaining notes are on the crystal's structure and ground state.", "The gap in r²SCAN+rVV10 is typically 20 to 30% too narrow, by our tests."], "caution": "Some of these results are doubtful; see the notes after them.", "structure": {"cell": {"a": 9.293, "b": 3.39, "c": 19.041, "beta": 99.18}, "sites": [["Na", "4e", 0.3544, 0.2479, 0.9503], ["Na", "4e", 0.4606, 0.0519, 0.1729], ["Cd", "2a", 0, 0, 0], ["Cd", "4e", 0.0837, 0.0551, 0.6806], ["H", "4e", 0.1187, 0.5278, 0.38], ["C", "4e", 0.2689, 0.5815, 0.8045], ["C", "4e", 0.2881, 0.6102, 0.0672], ["O", "4e", 0.0199, 0.0482, 0.8871], ["O", "4e", 0.1365, 0.5597, 0.7662], ["O", "4e", 0.1776, 0.5054, 0.0197], ["O", "4e", 0.2838, 0.7501, 0.8655], ["O", "4e", 0.2884, 0.5478, 0.1338], ["O", "4e", 0.3755, 0.0627, 0.2797], ["O", "4e", 0.3977, 0.7255, 0.5464]], "relaxed_in": "r²SCAN+rVV10", "starting_structure": "a calculated one from the Materials Project"}, "values": {"sites": {"Na1": {"Vzz_1e21_V_per_m2": 0.51, "asymmetry": 0.84, "Vzz_axis": "at 55° to its shortest bond (to O)", "isotope": "23Na", "quadrupole_coupling_size_MHz": 1.29, "highest_NQR_line_MHz": 0.719}, "Na2": {"Vzz_1e21_V_per_m2": 0.5, "asymmetry": 0.86, "Vzz_axis": "at 17° to its shortest bond (to O)", "isotope": "23Na", "quadrupole_coupling_size_MHz": 1.26, "highest_NQR_line_MHz": 0.701}, "Cd1": {"Vzz_1e21_V_per_m2": -13.8, "asymmetry": 0.15}, "Cd2": {"Vzz_1e21_V_per_m2": -4.42, "asymmetry": 0.57}, "H": {"Vzz_1e21_V_per_m2": 3.35, "asymmetry": 0.05, "isotope": "2H", "quadrupole_coupling_size_MHz": 0.231, "highest_NQR_line_MHz": 0.176}, "C1": {"Vzz_1e21_V_per_m2": 2.99, "asymmetry": 0.44}, "C2": {"Vzz_1e21_V_per_m2": 3.04, "asymmetry": 0.22}, "O1": {"Vzz_1e21_V_per_m2": 8.33, "asymmetry": 0.38, "isotope": "17O", "quadrupole_coupling_size_MHz": 5.15, "highest_NQR_line_MHz": 1.51}, "O2": {"Vzz_1e21_V_per_m2": 12.1, "asymmetry": 0.73, "isotope": "17O", "quadrupole_coupling_size_MHz": 7.48, "highest_NQR_line_MHz": 2.07}, "O3": {"Vzz_1e21_V_per_m2": -13.0, "asymmetry": 0.96, "isotope": "17O", "quadrupole_coupling_size_MHz": 8.03, "highest_NQR_line_MHz": 2.14}, "O4": {"Vzz_1e21_V_per_m2": 12.1, "asymmetry": 0.92, "isotope": "17O", "quadrupole_coupling_size_MHz": 7.46, "highest_NQR_line_MHz": 2.0}, "O5": {"Vzz_1e21_V_per_m2": 12.1, "asymmetry": 0.81, "isotope": "17O", "quadrupole_coupling_size_MHz": 7.52, "highest_NQR_line_MHz": 2.05}, "O6": {"Vzz_1e21_V_per_m2": -12.6, "asymmetry": 0.85, "isotope": "17O", "quadrupole_coupling_size_MHz": 7.79, "highest_NQR_line_MHz": 2.11}, "O7": {"Vzz_1e21_V_per_m2": -12.3, "asymmetry": 0.92, "isotope": "17O", "quadrupole_coupling_size_MHz": 7.62, "highest_NQR_line_MHz": 2.04}}}, "ground_state": {"method": "r²SCAN+rVV10", "program": "dft", "energy_above_hull_meV_per_atom": 0, "magnetic_order": "none"}, "notes_on_the_results": {"notes": ["Where the asymmetry is near 1, Vzz's sign and axis say little."]}, "run_times": {"this_property": ["r²SCAN+rVV10 single point with electric field gradients (54 atoms, 72 k-points): 29 s on 16 vCPUs (AMD EPYC)."]}}